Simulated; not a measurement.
{"formula": "Mg3InGa8", "space_group": "P3m1", "property": "optical response and colour of a metal", "method": {"name": "r²SCAN", "program": "dft", "known_error": "In our tests on 21 metals, its reflectance near 633 nm missed the measured one by 4 percentage points in the median, but by 19 to 28 in copper, TiN and AuAl₂, and in an earlier test by 38 in VN."}, "notes": ["The spectrum is that of independent particles, without local fields or spin–orbit coupling. The free electrons' damping isn't calculated, but taken as 0.1 eV. The transitions between bands are smeared by 0.1 eV, and their lifetimes, which would smooth peaks and dips, are left out.", "A reflectance is a flat surface's at normal incidence, and the colour is that of its mirror reflection in daylight. They and ε are means over polarisations. The film is free-standing and has that mean ε, and the sunlight is AM1.5G. The sphere is far smaller than the wavelength, and a value for a range is a mean over photon energy.", "The lowest plasmon is taken as the first energy at which ε₁ rises through zero with an ε₂ under 2, or under 5 if that zero is sharp. The strongest peak of energy loss can lie far higher. Over 8 eV ε₁ often grazes zero, so the plasmon can be many eV wide, and another zero could have counted. Its energy hasn't been tested against measurement."], "structure": {"cell": {"a": 5.726, "c": 8.068}, "sites": [["Mg", "1a", 0, 0, 0], ["Mg", "1a", 0, 0, 0.372], ["Mg", "1b", "1/3", "2/3", 0.5016], ["In", "1b", "1/3", "2/3", 0.8685], ["Ga", "1c", "2/3", "1/3", 0.4423], ["Ga", "1c", "2/3", "1/3", 0.9357], ["Ga", "3d", 0.4924, 0.5076, 0.1903], ["Ga", "3d", 0.8442, 0.1558, 0.6857]], "relaxed_in": "r²SCAN", "starting_structure": "a calculated one from the Alexandria database"}, "values": {"unscreened_plasma_energy_of_free_electrons_eV": 6.94, "least_unscreened_plasma_energy_over_polarisations_eV": 4.86, "polarisation_of_plasmon_and_onset": "across c", "lowest_plasmon_eV": 13.12, "interband_onset_eV": null, "reflectance_percent": {"450 nm": 88, "550 nm": 87, "633 nm": 85, "650 nm": 85}, "permittivity_at_633_nm": {"ε1": -43, "ε2": 30}, "interband_ε2": {"0.5 eV": 286, "0.75 eV": 144, "1 eV": 88, "1.25 eV": 60, "1.5 eV": 48, "2 eV": 28, "3 eV": 7.8, "5 eV": 1.6}, "plasmonic_quality_−ε1/ε2_at_633_nm": 1.4, "colour_CIELAB": {"L*": 95, "a*": 0, "b*": -1, "C*": 1}, "sunlight_absorbed_by_an_opaque_piece_percent": 14, "daylight_through_a_10_nm_film_percent": 9, "width_of_hyperbolic_range_eV": 0.0, "absorption_of_a_small_sphere_in_water_um2_per_um3": {"400 to 700 nm": 3.7, "700 to 1350 nm": 1.2}, "mean_interband_ε2_from_800_to_2500_nm": 109}, "ground_state": {"method": "r²SCAN", "program": "dft", "energy_above_hull_meV_per_atom": 125, "magnetic_order": "none"}, "notes_on_the_results": {"notes": ["The free electrons' plasma energy is 6.94 eV (7.8 across c and 4.9 along c). The plasmon is given for light polarised across c, where the crystal conducts best. With the transitions between bands, the lowest plasmon lies at 13.12 eV, where that polarisation's ε₁ rises through zero and ε₂, with the free electrons' part, is 0.07.", "For light polarised across c, the ε₂ of the transitions between bands is already over 1 at 0.3 eV, the lowest energy that is looked at, so no onset is given. A clear window, in which it stays under 1 just above the plasmon, is looked for only where the plasmon lies under 5 eV.", "At 633 nm, depending on the polarisation, it reflects 88% across c and 80% along c, a contrast of 9 points by the unrounded values.", "The absorption of a small sphere of it in water has no strong, clear peak between 0.5 and 5 eV, but rises to 43 μm² per μm³ by 5 eV. The sphere's plasmon needs ε₁ near −3.5 and a small ε₂."]}, "run_times": {"this_property": ["r²SCAN single point with independent-particle optics (12 atoms, 288 k-points, 146 bands, k·p interpolation between the k-points): 3.5 min on 4 vCPUs (Intel Xeon)."]}}